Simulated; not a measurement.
{"formula": "BaLaAgSe2S", "space_group": "Cmcm", "property": "orbital make-up of the electronic states", "method": {"name": "r²SCAN+rVV10, with Löwdin's projections of the states", "program": "our DFT code", "known_error": "In our tests on 61 crystals, our DFT code and VASP agreed within 0.05 eV on a centre and 1 point on a share nine times in ten, but another choice of orbitals often changes a share by 10 to 60% of itself, and typically moves a centre by 0.1 eV, or by 0.3 for an early metal's d and 0.7 for a metal's p."}, "notes": ["Our DFT code projects the states on free atoms' orbitals, made orthogonal by Löwdin's method, and our own script averages over energy, so counts and shares are approximate.", "A shell's centre is the mean energy of the middle 80% of its filled states, over all its element's atoms, and its marks are the means around their 10% and 90% points. Its count includes its share of the bonds, so a formally empty shell has one too.", "Energies are from the valence-band top, and states are counted down to −12 eV, or −17 for Ba 5p, La 5d, Se 4p and S 3p. A shell may have gaps between its marks, so its centre is a mean and needn't be a level. Weight in a distant band can pull a mark far out, and the centre too.", "The shares of the highest filled and the lowest empty state are means over any states that are degenerate with them. Those within 0.3 eV can differ, since a flatter band nearby can outweigh that state.", "The rest of the states lies in shells that aren't named, such as most elements' outer s, or in no orbital, as between the atoms. Most metals' empty p shells aren't projected on, so their neighbours' counts and shares take in part of that weight.", "The empty d shell of Ba is projected on for the shares, and not for the counts.", "The d shells of Ba and La are wide enough to take in part of the neighbours' states, so their weight in the filled states can be too high.", "The f shell of La is empty in the free atom, so its count is mixed in from other states, and its weight in the filled states depends much on the projection.", "These states are calculated without spin–orbit coupling, which would split Ba 5p and Se 4p.", "The remaining notes are on the crystal's structure and ground state.", "r²SCAN+rVV10 puts Cu's and Ag's filled d levels too high, so such a compound's gap is typically 0.6 to 1.1 eV too narrow, and can close."], "structure": {"cell": {"a": 4.343, "b": 14.02, "c": 10.804}, "sites": [["Ag", "4c", 0, 0.4732, 0.25], ["Ba", "4c", 0, 0.7399, 0.25], ["La", "4a", 0, 0, 0], ["Se", "8f", 0, 0.3567, 0.0588], ["S", "4c", 0, 0.0755, 0.25]], "relaxed_in": "r²SCAN+rVV10", "starting_structure": "a calculated one from the Open Quantum Materials Database"}, "values": {"filled_shells": {"Ag 4d": {"electrons_per_atom": 9.8, "centre_eV": -3.66, "lower_mark_eV": -4.3, "upper_mark_eV": -1.5}, "Ba 5p": {"electrons_per_atom": 6.0, "centre_eV": -12.52, "lower_mark_eV": -13.1, "upper_mark_eV": -11.5}, "La 5d": {"electrons_per_atom": 1.9, "centre_eV": null, "lower_mark_eV": null, "upper_mark_eV": -0.9}, "La 4f": {"electrons_per_atom": 0.2, "centre_eV": -1.12, "lower_mark_eV": -4.2, "upper_mark_eV": -0.3}, "Se 4p": {"electrons_per_atom": 5.0, "centre_eV": -1.59, "lower_mark_eV": -3.6, "upper_mark_eV": -0.5}, "S 3p": {"electrons_per_atom": 5.0, "centre_eV": -2.43, "lower_mark_eV": -4.4, "upper_mark_eV": -0.8}}, "shares_within_0.3_eV_of_the_valence_band_top_percent": {"Se 4p": 57, "S 3p": 18, "Ag 4d": 13, "La 4f": 4, "La 5d": 3, "Ba 5d": 2, "the rest": 3}, "shares_within_0.3_eV_of_the_conduction_band_bottom_percent": {"La 5d": 50, "Ba 5d": 32, "Se 4p": 5, "Ag 4d": 3, "S 3p": 2, "La 4f": 2, "the rest": 5}, "shares_of_the_highest_filled_state_percent": {"Se 4p": 55, "S 3p": 24, "Ag 4d": 13, "La 4f": 6, "the rest": 2}, "shares_of_the_lowest_empty_state_percent": {"La 5d": 50, "Ba 5d": 34, "Se 4p": 4, "Ag 4d": 4, "S 3p": 3, "the rest": 5}}, "ground_state": {"method": "r²SCAN+rVV10", "program": "our DFT code", "energy_above_hull_meV_per_atom": 0, "magnetic_order": "none"}, "notes_on_the_results": {"notes": ["Part of La 5d lies far down, among the s bands, which pull its lower mark down to −11.0 eV, and can pull its centre too, which comes out at −3.01 eV, so neither is given as a value.", "The highest energy at which Ba 5p holds most of the states is −12.29 eV, with no empty range between that and the next filled states."]}, "run_times": {"this_property": ["Our DFT code, r²SCAN+rVV10 single point with density of states, 2 runs (12 atoms, 108 k-points, 980-point k-mesh for the density of states): 34 to 35 s each on 16 vCPUs (AMD EPYC).", "Of these, the runs added for the analysis of the shells (methods run: r²SCAN+rVV10) used 9.1 vCPU-minutes.", "Of these, the runs added for the analysis of the band edges (methods run: r²SCAN+rVV10) used 9.3 vCPU-minutes.", "A calculation may also rest on runs that weren't added for it."]}}